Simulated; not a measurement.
{"formula": "Nb2Se9", "space_group": "P-1", "property": "relaxed structure and formation energy", "method": {"name": "r²SCAN+rVV10", "program": "dft", "known_error": "On crystals of molecules or chains in our tests, it missed measured formation enthalpies by 0.07 eV per atom and volumes by 3% on average. Its competing phases and elements may have used one too. Put on one zero, their energies agreed within 0.13 meV per atom in nine of ten, but about one magnetic run in fifty ended in another state."}, "notes": ["A learned potential took the relaxation's first steps, and DFT finished it. No distortion of lower symmetry was looked for, except any that an order of spins or orbitals brings, so the crystal may be unstable against one.", "The hull is built from a list of measured and predicted phases of these elements, in the same method. Most of those were relaxed by a learned potential and then loosely by DFT, which in a few left the potential's cell as it was.", "In our tests the cohesive energies of 22 transition metals missed by 0.4 eV per atom on average, and a compound carries its elements' errors in proportion.", "A label such as Nb1 counts that element's sites, in the structure's order.", "The formation energy is relative to bcc Nb and trigonal Se."], "caution": "Some of these results are doubtful; see the notes after them.", "values": {"formation_energy_eV_per_atom": -0.589, "energy_above_hull_meV_per_atom": 0, "cohesive_energy_eV_per_atom": 4.03, "band_gap_eV": 0.9, "gap_is_direct": false, "least_direct_gap_eV": 0.95, "density_g_per_cm3": 5.21, "volume_Å3_per_atom": 25.96, "magnetic_order": "none", "dimensions_of_bonding": 1, "is_polar": false, "nearest_neighbours_Å": {"Se–Se": 2.32, "Nb–Se": 2.63}, "neighbours": {"Nb1 and Nb2": "8 Se at 2.63 to 2.74 Å and 1 Nb at 2.89 Å", "Se1": "2 Se at 2.38 and 2.66 Å and 1 Nb at 2.63 Å", "Se2, Se3, Se4, Se6, Se7 and Se8": "1 Se at 2.32 to 2.38 Å and 2 Nb at 2.63 to 2.74 Å", "Se5": "2 Se at 2.65 and 2.66 Å and 2 Nb at 2.68 and 2.69 Å", "Se9": "2 Se at 2.37 and 2.65 Å and 1 Nb at 2.63 Å"}, "lowest_mixture_of_other_formulas": [{"formula": "NbSe3", "space_group": "P2_1/m", "share_of_atoms": 0.727, "formation_energy_eV_per_atom": -0.801, "structure_is_from": "the Materials Project"}, {"formula": "Se", "share_of_atoms": 0.273}], "energy_above_that_mixture_meV_per_atom": -6}, "structure": {"cell": {"a": 8.213, "b": 8.351, "c": 8.464, "alpha": 98.83, "beta": 94.66, "gamma": 91.96}, "sites": [["Nb", "2i", 0.0838, 0.1375, 0.1023], ["Nb", "2i", 0.4109, 0.4022, 0.3626], ["Se", "2i", 0.0515, 0.5936, 0.7793], ["Se", "2i", 0.0759, 0.8405, 0.1747], ["Se", "2i", 0.1089, 0.2878, 0.4146], ["Se", "2i", 0.1666, 0.0258, 0.8104], ["Se", "2i", 0.2303, 0.4265, 0.0884], ["Se", "2i", 0.311, 0.6824, 0.5046], ["Se", "2i", 0.4046, 0.0954, 0.1913], ["Se", "2i", 0.4646, 0.3039, 0.6445], ["Se", "2i", 0.4734, 0.6889, 0.917]], "relaxed_in": "r²SCAN+rVV10", "before_relaxation": {"source": "a calculated one from the Materials Project", "space_group": "P-1", "cell": {"a": 8.37, "b": 8.619, "c": 8.689, "alpha": 99.9, "beta": 95.12, "gamma": 93.18}, "sites": [["Nb", "2i", 0.0846, 0.1382, 0.1005], ["Nb", "2i", 0.4116, 0.4027, 0.3619], ["Se", "2i", 0.0434, 0.5963, 0.7885], ["Se", "2i", 0.0705, 0.8511, 0.1752], ["Se", "2i", 0.1079, 0.2955, 0.4061], ["Se", "2i", 0.1654, 0.0202, 0.8166], ["Se", "2i", 0.2352, 0.4212, 0.0898], ["Se", "2i", 0.3189, 0.6786, 0.4992], ["Se", "2i", 0.4006, 0.1017, 0.1913], ["Se", "2i", 0.4575, 0.3114, 0.6394], ["Se", "2i", 0.4739, 0.6903, 0.9106]]}}, "notes_on_the_results": {"notes": ["Through its 8 Se, each Nb shares faces with 2 Nb.", "The strongest bonds, judged by their lengths, form chains, and the shortest contact between those is Se–Se at 3.40 Å.", "Another structure of this formula, one built by analogy with a form of V₂Se₉, in space group C2/c, is level with the crystal, and has nearly the same volume.", "No moments survive from a start with parallel spins.", "The band gap is indirect, from the zone-boundary point k = (0, 0.5, −0.5) to a point near k = (0.4, −0.54, 0.38). The least direct gap lies at a point near k = (0.38, 0.42, −0.51). Here k is in the reciprocal axes of the conventional cell.", "At its size, the gap in r²SCAN+rVV10 is typically 20 to 40% too narrow, by our tests, and can be under half the real one."]}, "run_times": {"relaxation_and_ground_state": ["r²SCAN+rVV10 single point, 2 runs (22 atoms): 85 s (96 k-points) and 97 s (16 k-points, spin-polarised) on 4 vCPUs (Intel Xeon Platinum 8488C).", "r²SCAN+rVV10 relaxation (22 atoms, 16 k-points, 13 steps): 87 s on 16 vCPUs (AMD EPYC).", "r²SCAN+rVV10 relaxation (22 atoms, 36 k-points, 6 steps): 1.7 min on 4 vCPUs (Intel Xeon 6975P-C).", "r²SCAN+rVV10 relaxation (22 atoms, 80 k-points, 2 steps): 3 s on one H100 GPU.", "r²SCAN+rVV10 single point with band energies, 3 runs (22 atoms, 48 k-points): from 45 s (bands at 37 k-points) to 1.9 min (bands at 151 k-points) on 16 vCPUs, summing to 3.4 min.", "Together these used 97 vCPU-minutes and 3 s of an H100."]}}